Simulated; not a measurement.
{"formula": "Bi2WO6", "space_group": "Pca2_1", "property": "electric field gradients and quadrupole couplings", "method": {"name": "r²SCAN", "program": "dft", "known_error": "In our tests on 74 crystals, 83 quadrupole couplings of various elements lay typically 10% from the measured ones, and within 25% four times in five, though small ones can be far off."}, "notes": ["The gradients are for atoms at rest. Vzz is the tensor's principal value of largest size. A coupling is the size of eQVzz/h, for the isotope's tabulated quadrupole moment Q (Stone, IAEA, INDC(NDS)-0833, 2021, and for Bi arXiv:2503.19488). A site's number counts its element's sites in the structure's order. The gradients are calculated with harder PAW data than usual, which can change the gradients at elements other than Bi by about a tenth.", "Spin–orbit coupling is left out, which can move the gradients at and beside Bi and W. In our tests it moved some heavy elements' by next to nothing, and Bi's in Bi₂Se₃ by over half."], "caution": "Some of these results are doubtful; see the notes after them.", "structure": {"cell": {"a": 5.48, "b": 16.569, "c": 5.499}, "sites": [["Bi", "4a", 0.0228, 0.0768, 0], ["Bi", "4a", 0.0242, 0.5769, 0.4917], ["W", "4a", -0.0043, 0.7503, 0.0296], ["O", "4a", 0.0701, 0.1422, 0.6091], ["O", "4a", 0.0754, 0.643, 0.0975], ["O", "4a", 0.2149, 0.7694, 0.7951], ["O", "4a", 0.2282, 0.2688, 0.8498], ["O", "4a", 0.2356, 1.0003, 0.2862], ["O", "4a", 0.2352, 0.5005, 0.7766]], "relaxed_in": "r²SCAN", "starting_structure": "a measured one from the Crystallography Open Database"}, "values": {"sites": {"Bi1": {"Vzz_1e21_V_per_m2": -43.1, "asymmetry": 0.41, "Vzz_axis": "at 19° to its shortest bond (to O)", "isotope": "209Bi", "quadrupole_coupling_size_MHz": 440, "highest_NQR_line_MHz": 72.3}, "Bi2": {"Vzz_1e21_V_per_m2": -43.0, "asymmetry": 0.44, "Vzz_axis": "at 17° to its shortest bond (to O)", "isotope": "209Bi", "quadrupole_coupling_size_MHz": 439, "highest_NQR_line_MHz": 72.0}, "W": {"Vzz_1e21_V_per_m2": -38.8, "asymmetry": 0.34}, "O1": {"Vzz_1e21_V_per_m2": -2.33, "asymmetry": 0.95, "isotope": "17O", "quadrupole_coupling_size_MHz": 1.44, "highest_NQR_line_MHz": 0.384}, "O2": {"Vzz_1e21_V_per_m2": -2.32, "asymmetry": 0.82, "isotope": "17O", "quadrupole_coupling_size_MHz": 1.44, "highest_NQR_line_MHz": 0.391}, "O3": {"Vzz_1e21_V_per_m2": 2.76, "asymmetry": 0.96, "isotope": "17O", "quadrupole_coupling_size_MHz": 1.71, "highest_NQR_line_MHz": 0.455}, "O4": {"Vzz_1e21_V_per_m2": 3.16, "asymmetry": 0.57, "isotope": "17O", "quadrupole_coupling_size_MHz": 1.95, "highest_NQR_line_MHz": 0.555}, "O5": {"Vzz_1e21_V_per_m2": -3.67, "asymmetry": 0.94, "isotope": "17O", "quadrupole_coupling_size_MHz": 2.27, "highest_NQR_line_MHz": 0.606}, "O6": {"Vzz_1e21_V_per_m2": -3.68, "asymmetry": 0.96, "isotope": "17O", "quadrupole_coupling_size_MHz": 2.28, "highest_NQR_line_MHz": 0.606}}}, "ground_state": {"method": "r²SCAN", "program": "dft", "energy_above_hull_meV_per_atom": 0, "magnetic_order": "none"}, "notes_on_the_results": {"notes": ["By Löwdin's projections, Bi1's p orbital along the axis of Vzz holds 0.61 electrons, and the two across it 0.50 each on average; Bi2's p orbital along the axis of Vzz holds 0.61 electrons, and the two across it 0.50 each on average. These counts move charge from anions to cations, so they compare only between sites with like neighbours, and to about 0.03 electron. So small an imbalance says little about the gradient.", "Where the asymmetry is near 1, Vzz's sign and axis say little.", "The remaining notes are on the crystal's structure and ground state.", "Without spin–orbit coupling, a wide gap in r²SCAN of an oxide of Bi is typically within about 10% of the measured edge of absorption."]}, "run_times": {"this_property": ["r²SCAN single point with electric field gradients (36 atoms, 100 k-points, 800 eV cutoff): 53 s on 16 vCPUs (AMD EPYC).", "r²SCAN single point (36 atoms, 100 k-points): 42 s on 16 vCPUs (Intel Xeon).", "Together these used 25 vCPU-minutes."]}}